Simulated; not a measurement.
{"formula": "CaV3O5", "space_group": "P2_1/m", "property": "lattice thermal conductivity", "of": {"temperature_K": 300}, "method": {"name": "harmonic phonons by finite displacements in r²SCAN+U", "program": "Our DFT code for the forces and phonopy 4.13 for the interpolation, with our own scripts for the force constants and sums", "known_error": "In our tests of r²SCAN, 11 of 136 crystals with a measured structure had an imaginary mode, and in 7 crystals whose lowest mode was at 20i to 73i cm⁻¹, VASP's lay within 9 cm⁻¹ of it."}, "notes": ["Wavevectors q are in the reciprocal axes of the conventional cell.", "The remaining notes are on the crystal's structure and ground state.", "In our tests on oxides, the gap in r²SCAN with a U missed measured ones by 0.5 eV on average, and was about as often too wide as too narrow.", "r²SCAN+U can choose the wrong magnetic order, or give one to a crystal that really has none.", "With a U, an order of the d orbitals can distort a crystal far more than it really does."], "caution": "Some of these results are doubtful; see the notes after them.", "structure": {"cell": {"a": 3.021, "b": 12.601, "c": 5.171, "beta": 105.33}, "sites": [["Ca", "2e", 0.4722, 0.25, 0.9639], ["V", "2a", 0, 0, 0], ["V", "4f", 0.2716, 0.6089, 0.539], ["O", "2e", 0.8116, 0.25, 0.619], ["O", "4f", 0.0904, 0.1408, 0.2037], ["O", "4f", 0.3643, 0.0485, 0.7135]], "relaxed_in": "r²SCAN+U (U = 1 eV on V)", "starting_structure": "a calculated one from the Open Quantum Materials Database"}, "values": {"conductivity_W_per_m_K": null}, "ground_state": {"method": "r²SCAN+U", "program": "our DFT code", "energy_above_hull_meV_per_atom": 16, "magnetic_order": "antiferromagnetic"}, "notes_on_the_results": {"notes": ["No conductivity was calculated, since the Boltzmann equation needs every phonon to be real.", "There are imaginary modes at 4 of the 12 wavevectors that were calculated. The lowest calculated mode is 89i cm⁻¹ at q = (1/2, 0, 0). It has 78% of its kinetic energy on V and 20% on O. V moves furthest. So the crystal would distort at 0 K, unless zero-point motion prevents it. Heat can make such a structure stable, which harmonic phonons can't show.", "Its d or f orbitals are ordered, and how its modes split depends on which of their states the search found.", "The remaining notes are on the crystal's structure and ground state.", "The crystal's relaxation began in space group Cmcm with 18 atoms in the primitive cell, and didn't keep that symmetry."]}, "run_times": {"this_property": ["Our DFT code, r²SCAN+U single point, 195 runs (spin-polarised): from 53 s (36 atoms, 160 k-points) to 10 min (72 atoms, 80 k-points) on 16 vCPUs, summing to 14 h.", "Our DFT code, PBEsol+U single point, 2 runs (36 atoms, 24 k-points, spin-polarised): 31 s each on 4 vCPUs (AMD EPYC).", "Our DFT code, PBEsol+U single point (36 atoms, 96 k-points, spin-polarised): 24 s on 16 vCPUs (AMD EPYC).", "Our DFT code, PBEsol+U search for the lowest filling of the orbitals (36 atoms, 10 k-points, spin-polarised, light settings): 3.1 min on 4 vCPUs (AMD EPYC).", "Our DFT code, PBEsol+U relaxation (36 atoms, 60 k-points, spin-polarised, 9 steps): 50 s on 16 vCPUs (AMD EPYC).", "Our DFT code, PBEsol+U single point with band energies, 2 runs (36 atoms, 96 k-points, spin-polarised): 35 s (bands at 25 k-points) and 82 s (bands at 124 k-points) on 16 vCPUs (AMD EPYC).", "Our DFT code, PBEsol+U DFPT permittivity and Born charges with their ground state (36 atoms, 96 k-points, further k-points of its own for the field's response, spin-polarised): 4.0 min on 16 vCPUs (AMD EPYC).", "phonopy, phonon spectrum and thermal properties from given force constants (18 atoms): 5 s on 4 vCPUs (AMD EPYC).", "phonopy, phonon density of states from given force constants (18 atoms): 3 s on 4 vCPUs (AMD EPYC).", "Together these used 234 vCPU-hours."]}}